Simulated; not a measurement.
{"formula": "YCo2Zn5", "space_group": "Immm", "property": "orbital make-up of the electronic states", "method": {"name": "r²SCAN, with Löwdin's projections of the states", "program": "our DFT code", "known_error": "In our tests on 61 crystals, our DFT code and VASP agreed within 0.05 eV on a centre and 1 point on a share nine times in ten, but another choice of orbitals often changes a share by 10 to 60% of itself, and typically moves a centre by 0.1 eV, or by 0.3 for an early metal's d and 0.7 for a metal's p."}, "notes": ["Our DFT code projects the states on free atoms' orbitals, made orthogonal by Löwdin's method, and our own script averages over energy, so counts and shares are approximate.", "A shell's centre is the mean energy of the middle 80% of its filled states, over all its element's atoms, and its marks are the means around their 10% and 90% points. Its count includes its share of the bonds, so a formally empty shell has one too.", "In our tests against measurement (in arXiv:1505.05245 and arXiv:2007.11150), r²SCAN put the d states of Zn and Cd 1.6 to 3.2 eV too high.", "Energies are from the Fermi level, and states are counted down to −12 eV, or −17 for Y 4d and Zn 3d. A shell may have gaps between its marks, so its centre is a mean and needn't be a level. Weight in a distant band can pull a mark far out, and the centre too.", "Densities of states are of both spins, and are converged to about 5%, except beside narrow peaks and in dips. Those at the Fermi level are averaged over about 0.1 eV, so beside a steep edge they take in its tail.", "The d shell of Y is wide enough to take in part of the neighbours' states, so its weight in the filled states and at the Fermi level can be too high.", "The remaining notes are on the crystal's structure and ground state.", "r²SCAN puts the magnetic metals Cr, Fe and Co too low in energy beside many of their compounds, so one that has been made can seem unstable, most of all where that element is among its competing phases.", "r²SCAN can give a metal moments that are too large, or that the real one lacks, and can choose the wrong order."], "caution": "Some of these results are doubtful; see the notes after them.", "values": {"filled_shells": {"Y 4d": {"electrons_per_atom": 2.6, "centre_eV": -1.98, "lower_mark_eV": -5.7, "upper_mark_eV": -0.4}, "Co 3d": {"electrons_per_atom": 8.0, "centre_eV": -2.07, "lower_mark_eV": -3.6, "upper_mark_eV": -0.9}, "Zn 3d": {"electrons_per_atom": 10.0, "centre_eV": -7.41, "lower_mark_eV": -7.9, "upper_mark_eV": -7.0}}, "states_at_the_fermi_level_per_eV_per_atom": 0.4, "mean_states_per_eV_per_atom_in_ranges_from_the_fermi_level": {"−1.5 to 0 eV": 0.78, "−0.3 to 0 eV": 0.39, "0 to 0.3 eV": 0.4, "0 to 1.5 eV": 0.5}, "shares_at_the_fermi_level_percent": {"Co 3d": 38, "Y 4d": 17, "Zn 3d": 1, "the rest": 44}, "states_at_the_fermi_level_per_eV_per_atom_of_its_element": {"Y 4d": 0.53, "Co 3d": 0.61, "Zn 3d": 0.008}}, "structure": {"cell": {"a": 3.695, "b": 7.263, "c": 9.379}, "sites": [["Y", "2a", 0, 0, 0], ["Co", "4j", 0.5, 0, 0.2433], ["Zn", "2d", 0.5, 0, 0.5], ["Zn", "8l", 0, 0.1879, 0.3468]], "relaxed_in": "r²SCAN", "starting_structure": "a calculated one from the Alexandria database"}, "ground_state": {"method": "r²SCAN", "program": "our DFT code", "energy_above_hull_meV_per_atom": 156, "magnetic_order": "antiferromagnetic"}, "notes_on_the_results": {"notes": ["Within 1.5 eV of the Fermi level the density of states, per eV and atom and averaged over about 0.1 eV, is highest (1.60) at −1.15 eV. It stays above half of that from −1.53 to −0.83 eV, which reaches beyond those 1.5 eV. Within 1.5 eV of the Fermi level it is lowest (0.37) at −0.65 eV.", "The rest of the states lies in shells that aren't named, such as most elements' outer s, or in no orbital, as between the atoms. At the Fermi level it is so large that the named shells are a poor description. Most metals' empty p shells aren't projected on, so their neighbours' counts and shares take in part of that weight."]}, "run_times": {"this_property": ["Our DFT code, r²SCAN single point with density of states (8 atoms, 11×11×11 k-mesh, 20×20×20 k-mesh for the density of states, spin-polarised): 3.0 min on 16 vCPUs (AMD EPYC)."]}}